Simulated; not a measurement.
{"formula": "SrV2O6", "space_group": "C2/c", "property": "surface energy and band edges", "of": {"face": "(1 0 0)", "termination": "half a plane of O, with O at 0.19 Å, V at 0.62 Å, half a plane of O at 2.28 Å and Sr at 3.68 Å beneath it as cut"}, "method": {"name": "r²SCAN on a slab, with HSE06 for the band edges that are marked so", "program": "dft", "known_error": "In our tests on ten faces, ionisation energies were on average 0.4 eV off in HSE06 and 0.8 in r²SCAN, and up to 1.1 and 1.7 too low (MgO), and seven faces' affinities 0.3 and 0.4 eV off on average, and up to 0.9 and 1.2; the surface energy is untested."}, "notes": ["The band edges are the crystal's own, and leave out the face's states in the gap.", "The cut isn't flat, but goes round some atoms.", "The cut breaks 6.4 Sr–O (2.44 Å) bonds per nm², for the two new faces together.", "The slab is bare and stoichiometric. A learned potential (PET-OMat) chose its cut and starting positions, from which r²SCAN relaxed it, with its middle held. A reconstruction may have been missed.", "The remaining notes are on the crystal's structure and ground state.", "In our tests on thirteen oxides of pentavalent V, the gap in r²SCAN was from 13% narrower than the measured one to 30% wider, and more often wider."], "caution": "Some of these results are doubtful; see the notes after them.", "values": {"surface_energy_J_per_m2": 0.34, "ionisation_energy_eV": 8.8, "electron_affinity_eV": 5.18, "ionisation_energy_hse06_eV": 9.55, "electron_affinity_hse06_eV": 4.76, "gap_at_face_eV": 3.1, "filled_surface_states_above_valence_top_eV": 0.52, "tensile_surface_stress_averaged_over_directions_N_per_m": -0.1, "outer_atoms_move_out_from_slab_middle_A": {"O": 0.11}}, "structure": {"cell": {"a": 10.845, "b": 10.483, "c": 5.916, "beta": 109.01}, "sites": [["Sr", "4e", 0, 0.1231, 0.25], ["V", "8f", 0.2013, 0.4263, 0.2308], ["O", "8f", 0.1366, 0.0597, 0.6651], ["O", "8f", 0.1408, 0.4942, 0.45], ["O", "8f", 0.1598, 0.2757, 0.2019]], "relaxed_in": "r²SCAN", "starting_structure": "a calculated one from the Alexandria database", "slab": {"atoms": 54, "thickness_A": 15.4, "surface_cell": {"a": 5.92, "b": 10.48, "gamma": 90.0}}}, "ground_state": {"method": "r²SCAN", "program": "dft", "energy_above_hull_meV_per_atom": 22, "magnetic_order": "none"}, "notes_on_the_results": {"notes": ["Relaxing moves O atoms by up to 1.7 Å, so the values are of a face that has rearranged, and may no longer end as it was cut.", "The remaining notes are on the crystal's structure and ground state.", "The crystal lies 22 meV per atom above another structure of this formula, a measured one (COD 1540209) in space group Pnma."]}, "run_times": {"this_property": ["The learned potential PET-OMat, first guess at the structure, which DFT may not use (18 atoms): 17 s on 4 vCPUs (AMD EPYC).", "The learned potential PET-OMat, screening and relaxations of candidate slabs, 3 runs (at most 128 atoms): from 3.3 min (1 face) to 12 min (14 faces) on 16 vCPUs (AMD EPYC), summing to 21 min.", "r²SCAN relaxation in a fixed cell, 5 runs (cell with vacuum): from 22 s (54 atoms, 6 k-points, 7 steps) to 87 s (108 atoms, 3 k-points, 11 steps) on 16 vCPUs, summing to 4.4 min.", "r²SCAN single point, 5 runs (cell with vacuum): from 17 s (36 atoms, 12 k-points) to 79 s (108 atoms, 8 k-points) on 16 vCPUs (AMD EPYC), summing to 3.1 min.", "r²SCAN single point, 4 runs: from 18 s (18 atoms, 40 k-points) to 31 s (36 atoms, 6 k-points, cell with vacuum) on 4 vCPUs (AMD EPYC), summing to 96 s.", "r²SCAN single point with band energies, 2 runs (8 k-points, cell with vacuum): 37 s (54 atoms, bands at 18 k-points) and 2.9 min (108 atoms, bands at 22 k-points) on 16 vCPUs (AMD EPYC).", "r²SCAN single point with band energies, 2 runs (18 atoms, bands at 1 k-point): 8 s (18 k-points) and 9 s (24 k-points) on 4 vCPUs (AMD EPYC).", "HSE06 single point with band energies (18 atoms, 18 k-points, bands at 3 k-points): 18 s on 16 vCPUs (AMD EPYC).", "HSE06 single point (36 atoms, 6 k-points, cell with vacuum): 67 s on 16 vCPUs (AMD EPYC).", "Together these used 9.0 vCPU-hours.", "These runs were for 3 cuts of its faces together."]}}